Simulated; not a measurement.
{"formula": "CsAg2RuBr8", "space_group": "P-1", "property": "band gap", "method": {"name": "HSE06, without phonons or spin–orbit coupling", "program": "dft", "known_error": "In our one test on a magnet of a 4d or 5d metal HSE06's gap was about 2 eV wider than the measured one, and in 44 magnetic insulators of 3d metals it missed by 0.7 eV on average."}, "notes": ["Whether the gap is direct is judged in the zone of the magnetic cell, which is twice as large as the crystal's primitive cell and folds its bands.", "The remaining notes are on the crystal's structure and ground state.", "Without a U, r²SCAN+rVV10 can turn an insulating oxide or halide with moments into a metal.", "r²SCAN+rVV10 can give a metal moments that are too large, or that the real one lacks, and can choose the wrong order."], "caution": "The crystal's structure or ground state is in some doubt; see the notes after the results.", "structure": {"cell": {"a": 6.826, "b": 6.482, "c": 9.401, "alpha": 72.98, "beta": 80.11, "gamma": 62.54}, "sites": [["Cs", "1a", 0, 0, 0], ["Ag", "2i", 0.4233, 0.3361, 0.3274], ["Ru", "1b", 0, 0, 0.5], ["Br", "2i", 0.145, 0.6611, 0.7178], ["Br", "2i", 0.2081, 0.1828, 0.57], ["Br", "2i", 0.3194, 0.7901, 0.3413], ["Br", "2i", 0.3786, 0.305, 0.0704]], "relaxed_in": "r²SCAN+rVV10", "starting_structure": "a calculated one from the Alexandria database"}, "values": {"band_gap_eV": 0.4, "gap_type": "indirect", "least_direct_gap_eV": 0.44}, "ground_state": {"method": "r²SCAN+rVV10", "program": "dft", "energy_above_hull_meV_per_atom": 68, "band_gap_eV": 0.0, "magnetic_order": "antiferromagnetic"}, "notes_on_the_results": {"notes": ["The remaining notes are on the crystal's structure and ground state.", "The crystal's relaxation moved far from the starting structure.", "Started from a learned potential's guess instead, DFT relaxes the crystal into another form, with space group P-1 and 29.17 Å³ per atom, which is 10 meV per atom lower, and which the energy above the hull doesn't count.", "The ground state leaves out spin–orbit coupling, which is strong on Ru, and can change or remove the moments, and with them the order and any gap."]}, "run_times": {"this_property": ["HSE06 single point with band energies, 3 runs (24 atoms, 18 k-points, spin-polarised): from 62 s (bands at 7 k-points) to 67 s (bands at 9 k-points) on 32 vCPUs (AMD EPYC), summing to 3.2 min.", "PBEsol+U single point, 6 runs (24 atoms, 6 k-points, spin-polarised): 9 to 40 s each on 4 vCPUs, summing to 1.9 min.", "PBEsol+U search for the lowest filling of the orbitals (24 atoms, 6 k-points, spin-polarised, light settings): 4.7 min on 4 vCPUs (Intel Xeon).", "Together these used 2.2 vCPU-hours."]}}